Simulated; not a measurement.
{"formula": "ZnS", "space_group": "P6_3mc", "property": "Pockels effect", "method": {"name": "r²SCAN perturbation theory for χ⁽²⁾, the Raman tensors, the Born charges and the vibrations at Γ, in a clamped cell at 0 K and at low optical frequency", "program": "The DFT code, with our own scripts for combining those by Veithen, Gonze and Ghosez's formula", "known_error": "In our tests on ten bulk crystals with gaps over 1.5 eV in r²SCAN, a main entry was typically 16% from the measured one and 0.6 to 1.3 times it, but three or four times off against films of AlN and GaN, and other entries were rougher."}, "notes": ["r is in Voigt's notation, with x along a and z along c. Symmetry gives the entries that aren't listed, and all change sign in the inverted crystal.", "Each largest value is over all polarisations of the light and directions of the field. The field's sense, which isn't given, is the one that makes r positive, and its parts' signs follow that.", "A field E changes the refractive index n by −n³rE/2.", "The remaining notes are on the crystal's structure and ground state.", "The gap in r²SCAN is typically 20 to 30% too narrow, by our tests."], "structure": {"cell": {"a": 3.811, "c": 49.799}, "sites": [["Zn", "2a", 0, 0, 0], ["Zn", "2a", 0, 0, 0.1252], ["Zn", "2a", 0, 0, 0.3126], ["Zn", "2b", "1/3", "2/3", 0.0626], ["Zn", "2b", "1/3", "2/3", 0.2501], ["Zn", "2b", "1/3", "2/3", 0.4375], ["Zn", "2b", "1/3", "2/3", 0.6876], ["Zn", "2b", "1/3", "2/3", 0.875], ["S", "2a", 0, 0, 0.0469], ["S", "2a", 0, 0, 0.172], ["S", "2a", 0, 0, 0.3594], ["S", "2b", "1/3", "2/3", 0.1095], ["S", "2b", "1/3", "2/3", 0.297], ["S", "2b", "1/3", "2/3", 0.4844], ["S", "2b", "1/3", "2/3", 0.7345], ["S", "2b", "1/3", "2/3", 0.9219]], "relaxed_in": "r²SCAN", "starting_structure": "a measured one from the Crystallography Open Database"}, "values": {"largest_r_pm_per_V": 2.08, "largest_n3r_pm_per_V": 26.3, "largest_n3r_over_the_permittivity_along_the_field_pm_per_V": 3.08, "of_the_largest_r": {"light_polarised": "along c", "field": "along c", "electrons_part_pm_per_V": 1.56, "ions_part_pm_per_V": 0.52, "clamped_permittivity_along_the_field": 8.55, "vibrations_that_give_most": [{"frequency_cm-1": 273, "part_pm_per_V": 0.52, "kinetic_energy": "67% on S and 33% on Zn"}]}, "r_pm_per_V": {"r33": -2.08, "r51": 1.02, "r13": 1.02}, "electrons_parts_pm_per_V": {"r33": -1.56, "r51": 0.75, "r13": 0.75}, "ions_parts_pm_per_V": {"r33": -0.52, "r51": 0.27, "r13": 0.27}, "refractive_indices_for_light_polarised": {"across c": 2.329, "along c": 2.331}}, "measured": ["Measured on ZnS (hexagonal, P63mc): refractive index 2.35 (at 633 nm, in the basal plane).", "Measured on ZnS (wurtzite, P63mc): refractive index 2.378 (at 589.3 nm, along c, 293 K).", "Measured on ZnS (wurtzite, P63mc): refractive index 2.25 (at 5000 nm, in the basal plane).", "Measured on ZnS (phase not stated): refractive index 2.378 (at 589 nm, along c).", "Measured on ZnS (wurtzite, P63mc): refractive index 2.356 (at 589 nm, in the basal plane).", "Measured on ZnS (wurtzite, P63mc): refractive index 2.35 (single crystal, at 671 nm, along c, artificial crystals, microscope)."], "ground_state": {"method": "r²SCAN", "program": "dft", "energy_above_hull_meV_per_atom": 0, "magnetic_order": "none"}, "notes_on_the_results": {"notes": ["The electrons' response keeps r²SCAN's own gap, which is about 2.7 eV on its k-mesh, though a mesh can miss the band edges. The cell is clamped, as above its acoustic resonances, so the part that a piezoelectric strain adds is left out.", "The product n³r is largest for about the same light and field as r.", "The ratio of n³r to the clamped permittivity along the field is largest for about the same light and field as r."]}, "run_times": {"this_property": ["r²SCAN DFPT Raman tensors and χ⁽²⁾ with their ground state (32 atoms, 36 k-points, 121-point k-mesh for the density and further k-points of its own for the field's response): 23 min on 16 vCPUs (AMD EPYC).", "r²SCAN DFPT Γ-point phonons, permittivity and Born charges with their ground state (32 atoms, 49 k-points, further k-points of its own for the field's response): 5.9 min on 16 vCPUs (AMD EPYC).", "Together these used 7.6 vCPU-hours."]}}